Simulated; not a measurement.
{"formula": "PtAg2", "space_group": "P-3m1", "property": "electric field gradients and quadrupole couplings", "method": {"name": "r²SCAN", "program": "our DFT code", "known_error": "In our tests on 74 crystals, 83 quadrupole couplings of various elements lay typically 10% from the measured ones, and within 25% four times in five, though small ones can be far off."}, "notes": ["The gradients are for atoms at rest. Vzz is the tensor's principal value of largest size. The gradients are calculated with harder PAW data than usual, which can change the gradients at elements other than Pt by about a tenth.", "Spin–orbit coupling is left out, which can move the gradients at and beside Pt. In our tests it moved some heavy elements' by next to nothing, and Bi's in Bi₂Se₃ by over half.", "The gradient at Pt is what is left of large parts that cancel. In our repeats of gradients over 0.3 × 10²¹ V/m² that passed our other checks, our DFT code's and VASP's sizes differed by over a quarter at 3 of 36 sites of Pd and 12 of 55 of Pt."], "caution": "Some of these results are doubtful; see the notes after them.", "values": {"sites": {"Ag": {"Vzz_1e21_V_per_m2": -3.41, "asymmetry": 0.0}}}, "structure": {"cell": {"a": 2.819, "c": 7.112}, "sites": [["Pt", "1a", 0, 0, 0], ["Ag", "2d", "1/3", "2/3", 0.3321]], "relaxed_in": "r²SCAN", "starting_structure": "a calculated one from the Alexandria database"}, "ground_state": {"method": "r²SCAN", "program": "our DFT code", "energy_above_hull_meV_per_atom": 0, "magnetic_order": "none"}, "notes_on_the_results": {"notes": ["At Pt, a coarser mesh of k-points changes the gradient by 8%.", "By Löwdin's projections, Pt's d orbitals hold 9.12 electrons, and dxy + dx²−y² − (dxz + dyz)/2 − dz² is −0.25, with z along the axis of Vzz. These counts move charge from anions to cations, so they compare only between sites with like neighbours, and to about 0.03 electron. A positive imbalance makes Vzz more positive, but uneven p orbitals, which aren't counted, often outweigh it.", "At Ag, a coarser mesh of k-points may change the gradient by up to a quarter, or by 0.04 × 10²¹ V/m² where it is small."]}, "run_times": {"this_property": ["Our DFT code, r²SCAN single point with electric field gradients (3 atoms, 23,814 k-points, 800 eV cutoff): 40 s on 16 vCPUs (AMD EPYC).", "Our DFT code, r²SCAN single point with electric field gradients (3 atoms, 9,000 k-points, 800 eV cutoff): 55 s on 4 vCPUs (AMD EPYC).", "Our DFT code, r²SCAN single point (3 atoms, 4,608 k-points): 17 s on 4 vCPUs (AMD EPYC).", "Together these used 15 vCPU-minutes."]}}